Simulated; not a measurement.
{"formula": "Hf2TiInB", "space_group": "P4/mmm", "property": "electric field gradients and quadrupole couplings", "method": {"name": "r²SCAN", "program": "dft", "known_error": "In our tests on 74 crystals, none a known magnet or with a U, 83 quadrupole couplings lay typically 10% from the measured ones, but small ones can be far off, and in four salts with nearly degenerate d orbitals Fe's Mössbauer splittings were mostly 1.6 to 3 times too large."}, "notes": ["The gradients are for atoms at rest. Vzz is the tensor's principal value of largest size. A coupling is the size of eQVzz/h, for the isotope's tabulated quadrupole moment Q (Stone, IAEA, INDC(NDS)-0833, 2021).", "Spin–orbit coupling is left out, which can move the gradients at and beside Hf and In. In our tests it moved some heavy elements' by next to nothing, and Bi's in Bi₂Se₃ by over half.", "The gradients are those of the magnetic state, whose order, uneven filling of the orbitals or slight distortion can give a site a gradient or an asymmetry that the structure's symmetry forbids. Where it makes a site's atoms differ, the largest is given. An NQR line leaves out the hyperfine field of that order, which would split it."], "caution": "Some of these results are doubtful; see the notes after them.", "structure": {"cell": {"a": 4.577, "c": 4.364}, "sites": [["Hf", "2e", 0, 0.5, 0.5], ["Ti", "1a", 0, 0, 0], ["In", "1c", 0.5, 0.5, 0], ["B", "1b", 0, 0, 0.5]], "relaxed_in": "r²SCAN", "starting_structure": "a calculated one from the Alexandria database"}, "values": {"sites": {"Hf": {"Vzz_1e21_V_per_m2": -58.6, "asymmetry": 0.02, "isotope": "177Hf", "quadrupole_coupling_size_MHz": 4776, "highest_NQR_line_MHz": 1023}, "Ti": {"Vzz_1e21_V_per_m2": -12.7, "asymmetry": 0.0, "isotope": "49Ti", "quadrupole_coupling_size_MHz": 75.9, "highest_NQR_line_MHz": 16.3}, "In": {"Vzz_1e21_V_per_m2": -2.53, "asymmetry": 0.0, "Vzz_axis": "along c", "isotope": "115In", "quadrupole_coupling_size_MHz": 47.2, "highest_NQR_line_MHz": 7.87}, "B": {"Vzz_1e21_V_per_m2": -0.15, "asymmetry": 0.0, "isotope": "11B", "quadrupole_coupling_size_MHz": 0.143, "highest_NQR_line_MHz": 0.071}}}, "ground_state": {"method": "r²SCAN", "program": "dft", "energy_above_hull_meV_per_atom": 33, "magnetic_order": "antiferromagnetic"}, "notes_on_the_results": {"notes": ["By Löwdin's projections, In's p orbital along the axis of Vzz holds 0.91 electrons, and the two across it 0.91 each on average. These counts move charge from anions to cations, so they compare only between sites with like neighbours, and to about 0.03 electron. In our tests an imbalance of under 0.2 electron followed the gradient poorly.", "At Hf, Ti and B, a coarser mesh of k-points may change the gradient by up to a quarter, or by 0.04 × 10²¹ V/m² where it is small.", "The remaining notes are on the crystal's structure and ground state.", "Only some starts reach its moments, and DFT often gives such a metal moments that the real one lacks, so this one's may not be real."]}, "run_times": {"this_property": ["r²SCAN single point with electric field gradients, 2 runs (10 atoms, spin-polarised): 30 s (10×10×10 k-mesh) and 43 s (13×13×13 k-mesh) on 16 vCPUs (AMD EPYC).", "r²SCAN single point (10 atoms, 8×8×8 k-mesh, spin-polarised): 22 s on 16 vCPUs (AMD EPYC).", "Together these used 25 vCPU-minutes."]}}